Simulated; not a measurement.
{"formula": "Pd6SnTe", "space_group": "P4/mmm", "property": "electric field gradients and quadrupole couplings", "method": {"name": "r²SCAN", "program": "our DFT code", "known_error": "In our tests on 74 crystals, 83 quadrupole couplings of various elements lay typically 10% from the measured ones, and within 25% four times in five, though small ones can be far off."}, "notes": ["The gradients are for atoms at rest. Vzz is the tensor's principal value of largest size. A coupling is the size of eQVzz/h, for the isotope's tabulated quadrupole moment Q (Stone, IAEA, INDC(NDS)-0833, 2021). A site's number counts its element's sites in the structure's order.", "Spin–orbit coupling is left out, which can move the gradients at and beside Sn and Te. In our tests it moved some heavy elements' by next to nothing, and Bi's in Bi₂Se₃ by over half."], "caution": "Some of these results are doubtful; see the notes after them.", "structure": {"cell": {"a": 4.027, "c": 8.102}, "sites": [["Pd", "1a", 0, 0, 0], ["Pd", "1b", 0, 0, 0.5], ["Pd", "4i", 0, 0.5, 0.2428], ["Sn", "1c", 0.5, 0.5, 0], ["Te", "1d", 0.5, 0.5, 0.5]], "relaxed_in": "r²SCAN", "starting_structure": "a calculated one from the Alexandria database"}, "values": {"sites": {"Pd1": {"Vzz_1e21_V_per_m2": -7.6, "asymmetry": 0.0, "Vzz_axis": "along c", "isotope": "105Pd", "quadrupole_coupling_size_MHz": 121, "highest_NQR_line_MHz": 36.4}, "Pd2": {"Vzz_1e21_V_per_m2": -6.45, "asymmetry": 0.0, "Vzz_axis": "along c", "isotope": "105Pd", "quadrupole_coupling_size_MHz": 103, "highest_NQR_line_MHz": 30.9}, "Pd3": {"Vzz_1e21_V_per_m2": -7.83, "asymmetry": 0.08, "Vzz_axis": "at right angles to c", "isotope": "105Pd", "quadrupole_coupling_size_MHz": 125, "highest_NQR_line_MHz": 37.4}, "Sn": {"Vzz_1e21_V_per_m2": -2.43, "asymmetry": 0.0}, "Te": {"Vzz_1e21_V_per_m2": 11.6, "asymmetry": 0.0}}}, "ground_state": {"method": "r²SCAN", "program": "our DFT code", "energy_above_hull_meV_per_atom": 65, "magnetic_order": "none"}, "notes_on_the_results": {"notes": ["By Löwdin's projections, Pd1's d orbitals hold 9.38 electrons, and dxy + dx²−y² − (dxz + dyz)/2 − dz² is −0.06, with z along the axis of Vzz; Pd2's d orbitals hold 9.39 electrons, and dxy + dx²−y² − (dxz + dyz)/2 − dz² is −0.07, with z along the axis of Vzz; Pd3's d orbitals hold 9.41 electrons, and dxy + dx²−y² − (dxz + dyz)/2 − dz² is −0.07, with z along the axis of Vzz. These counts move charge from anions to cations, so they compare only between sites with like neighbours, and to about 0.03 electron. A positive imbalance makes Vzz more positive, but uneven p orbitals, which aren't counted, often outweigh it.", "The gradient at Pd1, Pd2 and Pd3 is what is left of large parts that cancel. In our repeats of gradients over 0.3 × 10²¹ V/m² that passed our other checks, our DFT code's and VASP's sizes differed by over a quarter at 3 of 36 sites of Pd and 12 of 55 of Pt.", "At Sn and Te, a coarser mesh of k-points may change the gradient by up to a quarter, or by 0.04 × 10²¹ V/m² where it is small."]}, "run_times": {"this_property": ["Our DFT code, r²SCAN single point with electric field gradients (8 atoms, 2,800 k-points): 15 s on 16 vCPUs (AMD EPYC).", "Our DFT code, r²SCAN single point with electric field gradients (8 atoms, 1,440 k-points): 36 s on 4 vCPUs (AMD EPYC).", "Our DFT code, r²SCAN single point (8 atoms, 648 k-points): 26 s on 4 vCPUs (AMD EPYC).", "Together these used 8.1 vCPU-minutes."]}}